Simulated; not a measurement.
{"formula": "Sr2(HF2)(PF6)F2", "space_group": "P-1", "property": "relaxed structure and formation energy", "method": {"name": "r²SCAN", "program": "dft", "known_error": "On oxides and halides in our tests, it missed measured formation enthalpies by 0.07 eV per atom and volumes by 1% on average. Its competing phases and elements may have used any of our builds. Put on one zero, their energies agreed within 0.13 meV per atom in nine of ten, but about one magnetic run in fifty ended in another state."}, "notes": ["The hull is built from a list of measured and predicted phases of these elements, in the same method. Most of those were relaxed by a learned potential and then loosely by DFT, which in a few left the potential's cell as it was.", "A label such as F1 counts that element's sites, in the structure's order.", "Our list of phases has no other structure of this formula, so none was compared.", "The gap of a halide in r²SCAN is typically 25 to 35% too narrow, by our tests."], "caution": "Some of these results are doubtful; see the notes after them.", "structure": {"cell": {"a": 4.574, "b": 4.848, "c": 9.079, "alpha": 83.85, "beta": 69.22, "gamma": 77.27}, "sites": [["Sr", "2i", 0.3556, 0.568, 0.3234], ["P", "1a", 0, 0, 0], ["H", "1f", 0.5, 0, 0.5], ["F", "2i", 0.0938, -0.0222, 0.1573], ["F", "2i", 0.2103, 0.2396, 0.9269], ["F", "2i", 0.173, 0.5194, 0.6073], ["F", "2i", 0.3096, 0.7579, 0.922], ["F", "2i", 0.3974, 0.0398, 0.4003]], "relaxed_in": "r²SCAN", "before_relaxation": {"source": "a calculated one from the Open Quantum Materials Database", "space_group": "P-1", "cell": {"a": 4.403, "b": 4.558, "c": 8.424, "alpha": 86.13, "beta": 75.37, "gamma": 80.92}, "sites": [["Sr", "2i", 0.3247, 0.549, 0.306], ["P", "1a", 0, 0, 0], ["H", "1f", 0.5, 0, 0.5], ["F", "2i", 0.0729, 0.0915, 0.1673], ["F", "2i", 0.173, 0.2684, 0.8997], ["F", "2i", 0.2044, 0.5204, 0.5977], ["F", "2i", 0.3359, 0.7739, 0.9612], ["F", "2i", 0.3986, 0.0278, 0.3872]]}}, "values": {"formation_energy_eV_per_atom": -3.281, "energy_above_hull_meV_per_atom": 14, "cohesive_energy_eV_per_atom": 4.57, "band_gap_eV": 7.55, "gap_is_direct": false, "least_direct_gap_eV": 7.57, "density_g_per_cm3": 3.59, "volume_Å3_per_atom": 13.11, "magnetic_order": "none", "dimensions_of_bonding": 3, "is_polar": false, "nearest_neighbours_Å": {"H–F": 1.14, "P–F": 1.61, "Sr–F": 2.39}, "neighbours": {"Sr": "8 F at 2.39 to 2.69 Å", "P": "6 F (2 at 1.61 and 4 at 1.62 Å)", "H": "2 F at 1.14 Å (180° apart)", "F1, F2 and F4": "1 P at 1.61 to 1.62 Å and 1 Sr at 2.66 to 2.69 Å", "F3": "3 Sr (2 at 2.39 and 1 at 2.41 Å)", "F5": "1 H at 1.14 Å and 2 Sr at 2.53 and 2.56 Å (Sr–F–Sr 144°)"}, "shortest_distances_of_other_pairs_Å": {"Sr–Sr": 3.79}, "lowest_mixture_of_other_formulas": [{"formula": "Sr(PF6)F", "space_group": "P-1", "share_of_atoms": 0.482, "formation_energy_eV_per_atom": -3.327, "structure_is_by_analogy": true}, {"formula": "Sr2(HF)2(HF2)2(PF6)F", "space_group": "P4_122", "share_of_atoms": 0.357, "formation_energy_eV_per_atom": -2.826}, {"formula": "SrF2", "space_group": "Fm-3m", "share_of_atoms": 0.161, "formation_energy_eV_per_atom": -4.24, "structure_is_from": "the Materials Project"}], "energy_above_that_mixture_meV_per_atom": 14}, "notes_on_the_results": {"notes": ["DFT reaches this structure both by itself and after a learned potential has taken the relaxation's first steps. No distortion of lower symmetry was looked for, except any that an order of spins or orbitals brings, so the crystal may be unstable against one.", "The crystal's relaxation moved far from the starting structure.", "Through its 8 F, Sr shares edges with 2 Sr, and corners with 4 Sr and 3 P. Through its 6 F, P shares corners with 6 Sr.", "The formation energy is relative to fcc Sr (ferromagnetic in r²SCAN, unlike the real metal; the moments lower that metal by about 8 meV per Sr atom), black P (measured enthalpies usually start from red P or else from white P, which lies higher), H₂ molecules and F₂ molecules.", "No moments survive from a start with parallel spins.", "The band gap is indirect, from the zone-boundary point k = (0.5, 0.5, 0.5) to Γ. The least direct gap lies at Γ. Here k is in the reciprocal axes of the conventional cell."]}, "run_times": {"relaxation_and_ground_state": ["The learned potential PET-MAD, first guess at the structure, which DFT may not use (14 atoms): 21 s on 4 vCPUs (AMD EPYC).", "r²SCAN single point, 2 runs (14 atoms): 9 s (60 k-points, spin-polarised) and 14 s (224 k-points) on 16 vCPUs (Intel Xeon).", "r²SCAN single point (14 atoms, 60 k-points, spin-polarised): 20 s on 4 vCPUs (Intel Xeon).", "r²SCAN relaxation, 3 runs (14 atoms): from 6 s (40 k-points, 9 steps) to 8 s (60 k-points, 6 steps) on 16 vCPUs, summing to 20 s.", "r²SCAN single point with band energies (14 atoms, 60 k-points, bands at 208 k-points): 8 s on 16 vCPUs (AMD EPYC).", "r²SCAN single point with band energies (14 atoms, 60 k-points, bands at 29 k-points): 15 s on 4 vCPUs (Intel Xeon).", "Together these used 17 vCPU-minutes."]}}